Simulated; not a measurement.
{"formula": "ZrFeAl4", "space_group": "Pmma", "property": "orbital make-up of the electronic states", "method": {"name": "r²SCAN, with Löwdin's projections of the states", "program": "our DFT code", "known_error": "In our tests on 61 crystals, our DFT code and VASP agreed within 0.05 eV on a centre and 1 point on a share nine times in ten, but another choice of orbitals often changes a share by 10 to 60% of itself, and typically moves a centre by 0.1 eV, or by 0.3 for an early metal's d and 0.7 for a metal's p."}, "notes": ["Our DFT code projects the states on free atoms' orbitals, made orthogonal by Löwdin's method, and our own script averages over energy, so counts and shares are approximate.", "A shell's centre is the mean energy of the middle 80% of its filled states, over all its element's atoms, and its marks are the means around their 10% and 90% points. Its count includes its share of the bonds, so a formally empty shell has one too.", "Energies are from the Fermi level, and states are counted down to −12 eV, or −17 for Zr 4d and Al 3p. A shell may have gaps between its marks, so its centre is a mean and needn't be a level. Weight in a distant band can pull a mark far out, and the centre too.", "Densities of states are of both spins, and are converged to about 5%, except beside narrow peaks and in dips. Those at the Fermi level are averaged over about 0.1 eV, so beside a steep edge they take in its tail.", "The rest of the states lies in shells that aren't named, such as most elements' outer s, or in no orbital, as between the atoms. Most metals' empty p shells aren't projected on, so their neighbours' counts and shares take in part of that weight.", "The remaining notes are on the crystal's structure and ground state.", "r²SCAN puts the magnetic metals Cr, Fe and Co too low in energy beside many of their compounds, so one that has been made can seem unstable, most of all where that element is among its competing phases.", "r²SCAN can give a metal moments that are too large, or that the real one lacks, and can choose the wrong order."], "structure": {"cell": {"a": 7.437, "b": 3.938, "c": 6.49}, "sites": [["Zr", "2e", 0.25, 0, 0.3841], ["Fe", "2e", 0.25, 0, 0.7913], ["Al", "2a", 0, 0, 0], ["Al", "2f", 0.25, 0.5, 0.0436], ["Al", "4j", 0.0656, 0.5, 0.6864]], "relaxed_in": "r²SCAN", "starting_structure": "a calculated one from the Alexandria database"}, "values": {"filled_shells": {"Zr 4d": {"electrons_per_atom": 3.1, "centre_eV": -2.42, "lower_mark_eV": -5.4, "upper_mark_eV": -0.6}, "Fe 3d": {"electrons_per_atom": 7.2, "centre_eV": -2.0, "lower_mark_eV": -3.7, "upper_mark_eV": -0.7}, "Al 3p": {"electrons_per_atom": 2.2, "centre_eV": -4.01, "lower_mark_eV": -8.1, "upper_mark_eV": -1.2}}, "states_at_the_fermi_level_per_eV_per_atom": 0.34, "mean_states_per_eV_per_atom_in_ranges_from_the_fermi_level": {"−1.5 to 0 eV": 0.54, "−0.3 to 0 eV": 0.25, "0 to 0.3 eV": 0.49, "0 to 1.5 eV": 0.54}, "shares_at_the_fermi_level_percent": {"Zr 4d": 40, "Fe 3d": 28, "Al 3p": 23, "the rest": 10}, "states_at_the_fermi_level_per_eV_per_atom_of_its_element": {"Zr 4d": 0.82, "Fe 3d": 0.57, "Al 3p": 0.12}}, "ground_state": {"method": "r²SCAN", "program": "our DFT code", "energy_above_hull_meV_per_atom": 131, "magnetic_order": "antiferromagnetic"}, "notes_on_the_results": {"notes": ["Within 1.5 eV of the Fermi level the density of states, per eV and atom and averaged over about 0.1 eV, is highest (0.87) at −1.25 eV. Within 1.5 eV of the Fermi level it is lowest (0.23) at −0.20 eV."]}, "run_times": {"this_property": ["Our DFT code, r²SCAN single point with density of states (24 atoms, 150 k-points, 810-point k-mesh for the density of states, spin-polarised): 63 s on 16 vCPUs (AMD EPYC)."]}}